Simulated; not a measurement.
{"formula": "K2NiTeO6", "space_group": "R3", "property": "refractive index and optical absorption", "method": {"name": "r²SCAN+U by independent particles, moved to HSE06's gap, without excitons, local fields, phonons or spin–orbit coupling", "program": "dft"}, "notes": ["If p, d or f levels of Te form a band edge, spin–orbit coupling mixes them, which can brighten a weak or forbidden transition, though not one that parity forbids.", "The onsets share the error of HSE06's gap. In our tests on eight compounds of Cr, Fe, Co or Ni without moments, HSE06's gap was always wider than the measured one, by 0.5 to 2.3 eV, about as much as it lay above plain r²SCAN's.", "Coordinates of k are in the reciprocal axes of the conventional cell.", "The remaining notes are on the crystal's structure and ground state.", "In a compound of low-spin Fe, Co or Ni without moments, the gap in r²SCAN+U can be too wide as well as too narrow."], "caution": "Some of these results are doubtful; see the notes after them.", "structure": {"cell": {"a": 5.129, "c": 18.313}, "sites": [["K", "3a", 0, 0, 0], ["K", "3a", 0, 0, 0.2876], ["Ni", "3a", 0, 0, 0.4769], ["Te", "3a", 0, 0, 0.8081], ["O", "9b", 0.0036, 0.3906, 0.2014], ["O", "9b", 0.0087, 0.6153, 0.0837]], "relaxed_in": "r²SCAN+U (U = 2.4 eV on Ni)", "starting_structure": "a calculated one from the Open Quantum Materials Database"}, "values": {"refractive_index_at_long_wavelengths": 2.07, "electronic_permittivity": 4.29, "refractive_index_at_589_nm": 2.22, "refractive_index_at_589_nm_by_polarisation": {"across c": 2.31, "along c": 2.02}, "birefringence_at_long_wavelengths": 0.213, "birefringence_at_589_nm": 0.295, "abbe_number": 8.3, "onset_of_direct_absorption_at_1_per_μm_eV": 3.15, "onset_above_band_gap_eV": 0.05, "onset_of_direct_absorption_at_10_per_μm_eV": 3.31, "direct_absorption_at_589_nm_per_μm": 0, "efficiency_of_an_ideal_solar_cell_0.5_μm_thick_by_direct_absorption_percent": 3.0}, "ground_state": {"method": "r²SCAN+U", "program": "dft", "energy_above_hull_meV_per_atom": 61, "magnetic_order": "none"}, "notes_on_the_results": {"notes": ["The shift to HSE06's gap, of 1.26 eV, is probably set by d or f levels. It would then be false for the other transitions, and this spectrum far from the real one.", "Every transition is moved up by 1.26 eV, which makes the least direct gap 3.15 eV, as in HSE06. The band gap in HSE06 is 3.10 eV, and without phonons nothing is absorbed between the two.", "The transition across r²SCAN+U's least direct gap, at a point near k = (0.68, −0.34, 0.14), is weak: its Kane energy 2|p|²/m is 0.04 eV, as a mean over polarisations (0.00 across c and 0.12 along c). The first transition at that point whose mean Kane energy is 1 eV or more lies 2.22 eV higher.", "The polarisations' onsets lie close together: their spread, from where one reaches 1 per μm to where all do, is 0.01 eV.", "Up to 10 eV, the mean ε₂, smoothed by 0.1 eV, has 5 peaks, of which the lowest in energy and the most prominent are 7.7 at 3.7 eV, 6.4 at 4.2 eV, 4.5 at 6.1 eV and 1.6 at 8.9 eV.", "Sunlight (AM1.5G) offers 1.4 mA/cm² above the band gap of 3.10 eV, of which a film 500 nm thick on a mirror, with no reflection at its front, absorbs 1.2 by direct transitions. With only the radiative loss of a perfect absorber with that gap, a film's efficiency would be 3.0%.", "If this gap lies between the filled and the empty d levels of Ni, HSE06 may overstate it, since in pyrite it sets such levels over 1 eV farther apart than GW does (Zhang and Jiang, 2021, Front. Chem. 9, 747972). The onsets would then be too high, and the index too low."], "on_the_method": {"known_error": "In our test on pyrite, in which so large a shift was set by d levels, this method put the edge of absorption over 1 eV too high."}}, "run_times": {"this_property": ["HSE06 single point with band energies (10 atoms, 81 k-points, bands at 6 k-points): 26 s on 16 vCPUs (Intel Xeon).", "r²SCAN+U single point with independent-particle optics (10 atoms, 320 k-points, 80 bands, k·p interpolation between the k-points): 48 s on 4 vCPUs (Intel Xeon).", "r²SCAN+U single point with independent-particle optics (10 atoms, 320 k-points, 1 k-point for the optics, 20 empty bands): 32 s on 4 vCPUs (Intel Xeon).", "Together these used 12 vCPU-minutes."]}}